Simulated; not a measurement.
{"formula": "HfRhGe", "space_group": "P-62m", "property": "electric field gradients and quadrupole couplings", "method": {"name": "r²SCAN", "program": "dft", "known_error": "In our tests on 74 crystals, 83 quadrupole couplings of various elements lay typically 10% from the measured ones, and within 25% four times in five, though small ones can be far off."}, "notes": ["The gradients are for atoms at rest. Vzz is the tensor's principal value of largest size. A coupling is the size of eQVzz/h, for the isotope's tabulated quadrupole moment Q (Stone, IAEA, INDC(NDS)-0833, 2021). A site's number counts its element's sites in the structure's order.", "Spin–orbit coupling is left out, which can move the gradients at and beside Hf. In our tests it moved some heavy elements' by next to nothing, and Bi's in Bi₂Se₃ by over half.", "The remaining notes are on the crystal's structure and ground state.", "A real form can lie above another if it is made at high pressure or temperature. DFT can also misrank two forms, as r²SCAN puts rutile above anatase, and hcp Co above bcc."], "caution": "Some of these results are doubtful; see the notes after them.", "values": {"sites": {"Hf": {"Vzz_1e21_V_per_m2": 3.04, "asymmetry": 0.74, "isotope": "177Hf", "quadrupole_coupling_size_MHz": 247, "highest_NQR_line_MHz": 49.9}, "Rh": {"Vzz_1e21_V_per_m2": -2.08, "asymmetry": 0.88}, "Ge1": {"Vzz_1e21_V_per_m2": -7.34, "asymmetry": 0.0, "Vzz_axis": "along c", "isotope": "73Ge", "quadrupole_coupling_size_MHz": 34.8, "highest_NQR_line_MHz": 5.8}, "Ge2": {"Vzz_1e21_V_per_m2": -3.68, "asymmetry": 0.0, "Vzz_axis": "along c", "isotope": "73Ge", "quadrupole_coupling_size_MHz": 17.4, "highest_NQR_line_MHz": 2.91}}}, "structure": {"cell": {"a": 6.569, "c": 3.925}, "sites": [["Hf", "3f", 0.4261, 0, 0], ["Rh", "3g", 0.7522, 0, 0.5], ["Ge", "1a", 0, 0, 0], ["Ge", "2d", "1/3", "2/3", 0.5]], "relaxed_in": "r²SCAN", "starting_structure": "a calculated one from the Materials Project"}, "ground_state": {"method": "r²SCAN", "program": "dft", "energy_above_hull_meV_per_atom": 9, "magnetic_order": "none"}, "notes_on_the_results": {"notes": ["By Löwdin's projections, Ge1's p orbital along the axis of Vzz holds 1.10 electrons, and the two across it 1.01 each on average; Ge2's p orbital along the axis of Vzz holds 1.10 electrons, and the two across it 1.05 each on average. These counts move charge from anions to cations, so they compare only between sites with like neighbours, and to about 0.03 electron. In our tests an imbalance of under 0.2 electron followed the gradient poorly.", "At Hf and Rh, a coarser mesh of k-points may change the gradient by up to a quarter, or by 0.04 × 10²¹ V/m² where it is small.", "Where the asymmetry is near 1, Vzz's sign and axis say little.", "The remaining notes are on the crystal's structure and ground state.", "The crystal lies 9 meV per atom above another structure of this formula, one from the Materials Project in space group Pnma."]}, "run_times": {"this_property": ["r²SCAN single point with electric field gradients (9 atoms, 3,549 k-points): 24 s on 16 vCPUs (AMD EPYC).", "r²SCAN single point with electric field gradients (9 atoms, 1,600 k-points): 49 s on 4 vCPUs (AMD EPYC).", "r²SCAN single point (9 atoms, 832 k-points): 72 s on 4 vCPUs (Intel Xeon).", "Together these used 14 vCPU-minutes."]}}